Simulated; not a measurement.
{"property": "binding energies and charge levels of a defect pair", "host": "SiGe, ordered as zinc blende (the real alloy is random)", "formula": "SiGe", "space_group": "F-43m", "defect": "Sb on a site of Si next to Sn on a site of Ge", "symbol": "Sb_Si–Sn_Ge", "method": "The defects' values and the gaps are calculated by DFT, and not measured. The main ones are the hybrid HSE06's, with r²SCAN's beside them where those were obtained. The program is the DFT code, a plane-wave PAW code, at 420 eV, with one mean-value k-point in each supercell. In every functional the cell is held at r²SCAN's lattice, and the host's sites and the distances between them are r²SCAN's. At each charge r²SCAN relaxed many starts in the small cell (sites, bonds made or broken, spins and random moves), and the best of those in the main cell. HSE06 then relaxed the best few at the charges that might be stable, with further starts where a carrier might settle on one atom. In the main cell the lowest states' energies add r²SCAN's change from that k-point to a 2×2×2 mesh. Charged cells have Kumagai and Oba's correction (Phys. Rev. B 89, 195205), by our own code, with the static permittivity. Band edges are the perfect crystal's in the same functional, a hybrid's from a coarse mesh plus r²SCAN's change to a fine one, and they aren't shifted to the measured gap. As a check of the size, r²SCAN's lowest structures were relaxed again in the large cell. There is no spin–orbit coupling, dispersion term or vibrational energy. Each run's spin is collinear and fixed. Open shells with no net spin were tried only on dangling bonds in a covalent crystal, or where some moments had turned over by themselves. Holes on separate anions were mostly tried only with parallel spins, so their net spin is undecided.", "known_error": "Against 60 measured levels of pairs, most of them in Si and none a deep one in an oxide, this method's HSE06 missed by 0.09 eV on average and by at most 0.42, so close levels or spins may be in the wrong order, and 14 of the 60 came out metastable or at or beyond a band's edge. Against 18 measured binding energies HSE06 missed by 0.21 eV on average and by at most 0.74, nearly always binding too strongly. Other functionals' values weren't checked against measurements. Levels in wide-gap oxides and nitrides are probably less sure, since they move with the share of exact exchange. The large cell moved about 95% of r²SCAN's levels and bindings by 0.09 eV or less, though it tends to move a layered host's further. Searching 61 defects again, with three times the random moves, found a lower state in HSE06 for 5 of them, by 0.2 to 0.5 eV, and at 7 of 183 stable charges.", "definitions": "The two parts are nearest neighbours of their kinds of site, and an interstitial lies beside its partner or on an atom beside it. A binding energy is the separate parts' energy less the pair's, so it's positive where they attract. At a fixed charge the parts share it in the cheapest way that their counted states allow, which may leave a hole (h⁺) or an electron (e⁻) to the crystal. At a given Fermi level each has its own stable charge, and electrons come and go at that level. A neutral defect is the lowest of its neutral state and its charged ones with their carriers given to the crystal, at the band's edge or self-trapped. Each charge has the lowest sites, shape and spin that were found for it, so a level may join states on unlike sites. Levels are thermodynamic. Stable charges, structures and unlabelled values are HSE06's. A level at or just beyond an edge is of a localised state, and may lie inside the real gap, above all where HSE06's is too narrow. Another functional's values are for the same charges, from its own valence band, and may lie outside its own gap. They're left out where no such state was obtained in it, or its lowest isn't counted. A state isn't counted if a carrier has over 30% of its weight spread on the far half of the atoms, so shallow, hydrogen-like levels are missing, and such a donor or acceptor shows as charged across the gap. Nor is one in which the host breaks down at an extreme charge, by joining its anions with more holes than the parts bring or by further atoms leaving their sites, though most that have a milder charge's shape do count, as do most pairs with v_O at +2. Such states weren't searched in full. A state's energy is its cell's less the perfect cell's, with its electrons exchanged at the valence band's top and no reservoir for its atoms. Its nearest atoms are in Å from its middle. An atom's moment is the spin in its share of the cell, which can be a neighbour's dangling bond's. A small v is a vacancy.", "notes_with_values_in_HSE06_unless_they_name_another_method": ["Some of these results are doubtful; see the notes after them."], "band_gap_eV": {"HSE06": 1.1, "r2SCAN": 0.77}, "binding_energies": {"at_fixed_charge": [{"reaction": "Sb_Si(+1) + Sn_Ge(0) → Sb_Si–Sn_Ge(+1)", "binding_eV": {"HSE06": 0.01, "r2SCAN": 0.01, "r2SCAN_in_the_large_cell": 0.01}}], "by_fermi_level_in_HSE06": [{"fermi_level": "the valence band's top", "reaction": "Sb_Si(+1) + Sn_Ge(0) → Sb_Si–Sn_Ge(+1)", "binding_eV": {"HSE06": 0.01}}, {"fermi_level": "mid-gap", "reaction": "Sb_Si(+1) + Sn_Ge(0) → Sb_Si–Sn_Ge(+1)", "binding_eV": {"HSE06": 0.01}}, {"fermi_level": "the conduction band's bottom", "reaction": "Sb_Si(+1) + Sn_Ge(0) → Sb_Si–Sn_Ge(+1)", "binding_eV": {"HSE06": 0.01}}], "between_neutral_defects_in_HSE06": {"binding_eV": {"HSE06": 0.01}, "with_their_carriers_in_the_crystal": ["Sb_Si–Sn_Ge(+1)", "Sb_Si(+1)"]}, "further_apart_in_r2SCAN": {"charge": 1, "about": "Some pairings beyond nearest neighbours, on the nearest pair's kinds of site, each relaxed once at its spin, with no search. A negative energy means that it's bound more strongly.", "pairings": [{"sites_apart_Å": 4.6, "energy_above_the_nearest_pair_eV": {"r2SCAN": 0.0}}]}}, "stable_charges_in_HSE06": [1], "charge_transition_levels": [], "parts_alone": {"Sb_Si": {"stable_charges_in_HSE06": [1], "charge_transition_levels": []}, "Sn_Ge": {"stable_charges_in_HSE06": [0], "charge_transition_levels": []}}, "states": [{"method": "HSE06, with r²SCAN's change to the finer mesh in its energy", "charge": 1, "stable_for_fermi_levels_eV": [0.0, 1.1], "net_spin_μB": 0, "structure": "One Sb lies on a 4-fold site of Si, with 3 Ge at 2.60 Å and 1 Sn at 2.74 Å. One Sn lies on a 4-fold site of Ge, with 3 Si at 2.53 Å and 1 Sb at 2.74 Å. Those two atoms are 2.74 Å apart.", "energy_eV": {"HSE06": -7584.302}, "of_which_Kumagai_Oba_correction_eV": 0.163, "nearest_atoms": ["Sb 0.79 0.79 0.79", "Sn -0.79 -0.79 -0.79", "Si 0.82 -2.16 -2.16", "Si -2.16 -2.16 0.82", "Si -2.17 0.83 -2.17", "Ge 2.25 2.25 -0.79", "Ge -0.79 2.25 2.25", "Ge 2.25 -0.79 2.25"]}], "search": {"charges_tried": [-1, 0, 1, 2, 3], "r2SCAN_relaxations_in_the_small_cell": 170, "r2SCAN_relaxations_in_the_main_cell": 7, "HSE06_relaxations": 1}, "host_crystal": {"lattice": "relaxed in r²SCAN", "primitive_cell_Å": ["2.7725 -2.7725 0.0000", "-2.7725 0.0000 -2.7724", "2.7725 2.7725 0.0000"], "atoms_Å": ["Ge 2.7725 2.7725 0.0000", "Si 1.3863 -1.3863 -1.3862"], "static_permittivity_in_r2SCAN_xx_yy_zz": [13.0, 13.0, 13.0], "supercells": {"small": {"atoms": 64, "nearest_image_Å": 11.1}, "main": {"atoms": 216, "nearest_image_Å": 16.6, "matrix": [[3, 6, 3], [3, 0, 3], [3, 0, -3]], "k_point": [0.23, -0.23, -0.25]}, "large": {"atoms": 512, "nearest_image_Å": 22.2}}}, "notes_on_the_results": {"notes_with_values_in_HSE06_unless_they_name_another_method": ["Sn_Ge(0) is metastable: in r²SCAN the same atoms are 0.19 eV lower as another defect, which isn't counted and wasn't itself searched. There: One Si lies on a 4-fold site of Ge, with 3 Si at 2.35 Å and 1 Sn at 2.54 Å. One Sn lies on a 4-fold site of Si, with 1 Si at 2.54 Å and 3 Ge at 2.58 Å. Those two atoms are 2.54 Å apart."]}, "run_times": ["search of many r²SCAN relaxations, four at a time, in the small cell, 8 runs (64 atoms): 399 to 1,402 s each on 16 vCPUs (AMD EPYC).", "r²SCAN relaxation, in the main cell, 9 runs: 5 to 8 s each on one H100.", "HSE06 band edges, in the primitive cell (2 atoms): 12 s on 32 vCPUs (AMD EPYC).", "r²SCAN band edges, in the primitive cell, 2 runs (2 atoms): 7 to 19 s each on 32 vCPUs (AMD EPYC).", "HSE06 relaxation, in the main cell, 2 runs: 10 to 12 s each on one H100.", "r²SCAN single point, in the main cell on 2×2×2 k-points, 4 runs: 7 to 8 s each on one H100.", "r²SCAN single point, in the main cell: 4 s on one H100.", "r²SCAN relaxation, in the large cell, 2 runs: 13 to 14 s each on one H100."]}